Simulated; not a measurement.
{"material": "amorphous SnO₂", "defect": "F in place of O", "method": "These results are calculated by density functional theory, in the hybrid HSE06 unless a key names another functional. The film is modelled by 6 periodic cells, with no surface, which were chosen from 8 for a low energy and a wide gap. First the learned potential PET-MAD-S 1.6 quenched them from the melt at about 60 K/ps, with springs to keep hot anions from pairing. r²SCAN then aged each by keeping whichever of over 100 local disturbances lowered it, and r²SCAN+rVV10 relaxed it to zero stress. Plain r²SCAN then relaxed its atoms once more. Each site is a random O atom of a cell. The film only relaxes about the defect, and isn't melted or annealed with it, so an impurity that was there during growth may be bonded otherwise. Our plane-wave PAW DFT code relaxed each charge at fixed volume and spin, first in r²SCAN (500 eV) from distorted starts and from the neighbouring charges' structures, and then in HSE06 (450 eV) from the best of those, at the k-point (¼, ¼, ¼), with Γ too for the band edges. Spin–orbit coupling and zero-point motion are left out. Charged cells have Kumagai and Oba's correction, and vertical levels that of Gake et al., both in our own code, with the film's dielectric constants from perturbation theory in r²SCAN, at Γ in one to three of its cells.", "known_error": "In our tests, mostly on vacancies, H and main-group guests in oxides and nitrides, a site's thermodynamic level in HSE06 moved by 0.05 eV in VASP at the same structures (root mean square), by 0.2 in a cell four times as large, and by 0.2 with 60% more starts, which moved a mean of six sites by 0.1. Most hardly moved, and a few by 1 eV or more. Those starts moved HSE06's vertical levels by 0.4 eV, and formation energies in both HSE06 and r²SCAN by 0.2, apart from two sites in Si₃N₄. Where we compared them, HSE06's gaps of such cells lay from about 1.5 eV under measured ones (SiO₂ and AlN) to about 1 over (Nb₂O₅), so whether a level near an edge is in a real film's gap isn't settled.", "check_against_measurements": "In HSE06, eleven vertical levels in amorphous oxides were 0.9 eV from measured absorption, photoemission and detrapping energies (root mean square), which misses our bar of 0.6, though an absorption also has the attraction that these leave out. The error in a change was 1.2 eV, against 2.1 for predicting none. HSE06's thermodynamic levels in two silicate glasses failed against redox potentials in melts: under 80% of pairs were in order, and changes were worse than predicting none. A melt compensates each charge and these cells don't, and the errors follow the defect's charge, by about 1 eV for each unit.", "definitions": "A level is the Fermi level at which two relaxed charges are equal in energy, whatever barrier lies between them. A vertical level keeps the atoms of its first charge, and has no attraction between electron and hole. Each method's edges are its own highest filled and lowest empty levels of the same cell with nothing added. They can be tail states, and they and the film's own traps can lie on the miscoordinated atoms that a fast quench leaves. U is the level at which a charge gains an electron less that at which it loses one. It is given only at sites where every carrier is on or beside the defect, so its mean needn't be the difference of the mean levels. A carrier counts as spread if under about half of it lies in a sphere of 15 atoms' volume. So small a cell can't hold a shallow, hydrogen-like state. A state with no unpaired electron is spin-restricted. Each method has its own state of each charge, which is the lowest that it found, except that one with a spread carrier has to be 0.7 eV lower to count, and one with a carrier trapped elsewhere 0.5 eV. Charges that weren't tried can be lower, as the film itself can trap further carriers. A bond is any contact within 0.45 Å of the covalent radii's sum that no third atom bridges at over 80°. Formation energies have the Fermi level at the method's own valence edge, and exchange atoms with F₂ molecules and O₂ molecules. They leave out what the glass itself gained, where undoing the defect shows a gain. An atom's spin or share is that in its Voronoi cell.", "charges_tried": ["+1", "0", "−1"], "site": "2 of 6", "place_angstrom": [7.32, 1.77, 6.34], "bonds_of_the_O_that_was_there_in_r2scan": "Sn at 2.01, Sn at 2.12, Sn at 2.20 Å", "the_host_cells_atoms_by_number_of_bonds_in_r2scan": {"O": {"2": 4, "3": 56, "4": 10}, "Sn": {"5": 3, "6": 23, "7": 9}}, "structure_before_relaxing_made_from_the_r2scan_host": {"lattice_angstrom": [[10.684, 0.079, 0.091], [0.08, 10.885, -0.534], [0.09, -0.547, 10.943]], "positions_angstrom": {"O1": [8.54, 5.95, 9.54], "O2": [9.64, 9.65, 10.54], "O3": [2.0, 9.59, 6.61], "O4": [3.53, 5.63, 8.74], "O5": [5.87, 1.41, 10.62], "O6": [6.85, 0.11, 1.26], "O7": [3.87, 0.98, 1.04], "O8": [8.91, 6.04, 1.43], "O9": [4.25, 3.49, 10.02], "O10": [4.95, 7.93, 4.09], "O11": [1.84, 1.67, 6.07], "O12": [7.99, 8.51, 0.15], "O13": [8.83, 10.23, 6.67], "O14": [2.06, 0.23, 3.37], "O15": [10.3, 2.63, 3.07], "O16": [9.16, 7.64, 7.23], "O17": [1.13, 5.46, -0.35], "O18": [10.37, 3.08, 8.44], "O19": [6.33, 6.54, 7.89], "O20": [7.61, 7.57, 5.33], "O21": [5.47, 6.43, 10.62], "O22": [8.42, 0.75, 9.79], "O23": [5.09, 8.65, 7.17], "O24": [8.56, 5.65, 3.9], "O25": [0.25, 7.4, 5.25], "O26": [2.28, 2.73, 3.47], "O27": [2.45, 8.67, 4.12], "O28": [8.01, 2.98, 4.08], "O29": [2.71, 10.86, 9.08], "O30": [10.23, 0.19, 2.75], "O31": [5.16, 9.18, 9.87], "O32": [7.83, -0.03, 3.62], "O33": [2.99, 7.88, 9.74], "O34": [8.17, 4.74, 6.55], "O35": [3.17, 7.04, 6.53], "O36": [9.96, 8.47, 2.33], "O37": [4.56, 3.54, 1.83], "O38": [2.04, 3.08, 0.85], "O39": [3.33, 5.92, 1.43], "O40": [6.21, 5.95, 1.94], "O41": [7.56, 8.81, 8.74], "O42": [4.84, 2.38, 5.44], "O43": [2.49, 4.12, 6.51], "O44": [5.7, 3.92, 7.39], "O45": [1.6, 10.46, 0.39], "O46": [0.34, 8.66, 8.39], "O47": [0.48, 5.07, 2.32], "O48": [5.03, 0.73, 3.43], "O49": [10.56, 10.27, 4.71], "O50": [9.55, 3.29, 11.33], "O51": [2.69, 5.81, 3.93], "O52": [1.7, 7.96, 1.78], "O53": [6.39, -0.06, 8.2], "O54": [0.21, 0.35, 8.24], "O55": [5.79, 5.1, 4.61], "O56": [9.85, 1.99, 6.09], "O57": [2.15, 2.53, 8.98], "O58": [0.2, 1.68, 0.08], "O59": [10.86, 7.25, 10.48], "O60": [7.4, 2.97, 1.64], "O61": [6.3, 10.06, 5.16], "O62": [7.15, 8.34, 2.58], "O63": [0.75, 5.83, 7.62], "O64": [4.14, 1.62, 8.04], "O65": [10.81, 4.8, 5.43], "O66": [3.81, -0.05, 5.98], "O67": [7.86, 2.95, 8.66], "O68": [4.33, 9.07, 1.82], "O69": [6.73, 4.84, -0.43], "Sn70": [3.39, 7.47, 2.79], "Sn71": [6.72, -0.47, 10.16], "Sn72": [9.26, 6.26, 5.73], "Sn73": [3.28, 1.38, 4.55], "Sn74": [2.43, 4.4, 2.45], "Sn75": [11.27, 3.11, 10.31], "Sn76": [6.7, 6.65, 3.78], "Sn77": [5.98, 9.79, 3.19], "Sn78": [-0.05, 9.17, 6.4], "Sn79": [3.5, 9.87, 0.16], "Sn80": [9.11, 4.2, 2.53], "Sn81": [7.84, 2.51, 10.61], "Sn82": [1.68, 6.39, 9.24], "Sn83": [3.55, 2.18, -0.57], "Sn84": [7.34, 6.72, 0.41], "Sn85": [6.68, 3.61, 5.5], "Sn86": [8.7, 9.86, 1.45], "Sn87": [0.61, 3.25, 6.6], "Sn88": [1.08, 1.45, 1.98], "Sn89": [4.81, 7.34, 8.83], "Sn90": [10.78, 6.82, 1.3], "Sn91": [2.24, 0.61, 7.71], "Sn92": [4.94, 5.12, 0.56], "Sn93": [7.27, 4.88, 8.37], "Sn94": [0.85, 9.46, 3.05], "Sn95": [3.68, 8.76, 5.74], "Sn96": [0.62, 10.27, 9.58], "Sn97": [3.81, 3.76, 8.0], "Sn98": [8.89, 1.33, 7.81], "Sn99": [5.7, 1.81, 1.82], "Sn100": [1.74, 5.98, 5.78], "Sn101": [5.56, 0.88, 6.69], "Sn102": [9.27, 7.87, 9.33], "Sn103": [7.16, 8.94, 6.75], "Sn104": [9.19, 1.29, 4.32], "F105": [7.32, 1.77, 6.34]}}, "gap_in_hse06_ev": 2.18, "gap_in_r2scan_ev": 1.09, "levels": [{"charges": "+1/0", "above_valence_edge_in_hse06_ev": null, "below_conduction_edge_in_hse06_ev": null, "notes_on_hse06": ["Here there is no value, as a carrier is spread over the cell at charge 0."]}, {"charges": "0/−1", "above_valence_edge_in_hse06_ev": null, "below_conduction_edge_in_hse06_ev": null, "notes_on_hse06": ["Here there is no value, as a carrier is spread over the cell at charge 0 and −1."]}], "states_in_hse06": [{"charge": "+1", "unpaired_electrons": 0, "lowest_of_the_charges_tried_at_fermi_levels": "throughout the gap", "formation_energy_in_hse06_ev": -3.56, "formation_energy_in_r2scan_ev": -2.65, "correction_included_in_hse06_ev": 0.1, "bonds_of_the_added_F": "Sn at 2.03, Sn at 2.35, Sn at 2.38 Å", "unpaired_electrons_tried_in_either_method": [0], "starts": {"HSE06": 1, "r²SCAN": 6}, "largest_force_ev_per_angstrom": 0.01, "relaxed_positions_of_atoms_that_moved_over_0.15_angstrom": {"O15": [10.16, 2.71, 3.07], "O28": [7.67, 2.82, 4.16], "O55": [5.66, 5.23, 4.55], "Sn80": [9.12, 4.29, 2.38], "Sn85": [6.49, 3.74, 5.45], "Sn98": [9.06, 1.29, 7.93], "Sn104": [9.07, 1.37, 4.26]}}, {"charge": "0", "unpaired_electrons": 1, "carriers": "some spread over the cell", "bonds_of_the_added_F": "Sn at 2.04, Sn at 2.36, Sn at 2.37 Å", "atoms_with_most_spin": [{"atom": "Sn99", "spin": 0.04, "from_the_added_atom_angstrom": 4.9, "bonds": "O at 2.06, O at 2.07, O at 2.09, O at 2.12, O at 2.16, O at 2.17 Å"}], "unpaired_electrons_tried_in_either_method": [1], "starts": {"HSE06": 3, "r²SCAN": 9}, "largest_force_ev_per_angstrom": 0.012, "relaxed_positions_of_atoms_that_moved_over_0.15_angstrom": {"O28": [7.69, 2.82, 4.16], "O55": [5.66, 5.23, 4.56], "Sn80": [9.12, 4.29, 2.4], "Sn85": [6.49, 3.73, 5.45], "Sn98": [9.06, 1.3, 7.93]}}, {"charge": "−1", "unpaired_electrons": 0, "carriers": "some spread over the cell", "bonds_of_the_added_F": "Sn at 2.04, Sn at 2.36, Sn at 2.37 Å", "other_minima": [{"uncorrected_energy_over_this_in_hse06_ev": 0.92, "unpaired_electrons": 2}], "unpaired_electrons_tried_in_either_method": [0, 2], "starts": {"HSE06": 2, "r²SCAN": 16}, "largest_force_ev_per_angstrom": 0.025, "relaxed_positions_of_atoms_that_moved_over_0.15_angstrom": {"O28": [7.78, 2.86, 4.17], "O55": [5.68, 5.22, 4.56], "Sn85": [6.52, 3.73, 5.44], "Sn98": [9.07, 1.3, 7.94]}}]}